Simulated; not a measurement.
{"formula": "Y3Pd5", "space_group": "Cmcm", "property": "orbital make-up of the electronic states", "method": {"name": "r²SCAN, with Löwdin's projections of the states", "program": "our DFT code", "known_error": "In our tests on 61 crystals, our DFT code and VASP agreed within 0.05 eV on a centre and 1 point on a share nine times in ten, but another choice of orbitals often changes a share by 10 to 60% of itself, and typically moves a centre by 0.1 eV, or by 0.3 for an early metal's d and 0.7 for a metal's p."}, "notes": ["Our DFT code projects the states on free atoms' orbitals, made orthogonal by Löwdin's method, and our own script averages over energy, so counts and shares are approximate.", "A shell's centre is the mean energy of the middle 80% of its filled states, over all its element's atoms, and its marks are the means around their 10% and 90% points. Its count includes its share of the bonds, so a formally empty shell has one too.", "Energies are from the Fermi level, and states are counted down to −12 eV, or −17 for Y 4d. A shell may have gaps between its marks, so its centre is a mean and needn't be a level. Weight in a distant band can pull a mark far out, and the centre too.", "Densities of states are of both spins, and are converged to about 5%, except beside narrow peaks and in dips. Those at the Fermi level are averaged over about 0.1 eV, so beside a steep edge they take in its tail.", "The rest of the states lies in shells that aren't named, such as most elements' outer s, or in no orbital, as between the atoms. Most metals' empty p shells aren't projected on, so their neighbours' counts and shares take in part of that weight.", "The d shell of Y is wide enough to take in part of the neighbours' states, so its weight in the filled states and at the Fermi level can be too high."], "values": {"filled_shells": {"Y 4d": {"electrons_per_atom": 1.9, "centre_eV": -2.73, "lower_mark_eV": -4.6, "upper_mark_eV": -0.5}, "Pd 4d": {"electrons_per_atom": 9.3, "centre_eV": -3.29, "lower_mark_eV": -4.5, "upper_mark_eV": -2.0}}, "states_at_the_fermi_level_per_eV_per_atom": 0.35, "mean_states_per_eV_per_atom_in_ranges_from_the_fermi_level": {"−1.5 to 0 eV": 0.37, "−0.3 to 0 eV": 0.35, "0 to 0.3 eV": 0.38, "0 to 1.5 eV": 0.68}, "shares_at_the_fermi_level_percent": {"Y 4d": 49, "Pd 4d": 18, "the rest": 33}, "states_at_the_fermi_level_per_eV_per_atom_of_its_element": {"Y 4d": 0.46, "Pd 4d": 0.1}}, "structure": {"cell": {"a": 9.173, "b": 7.137, "c": 9.598}, "sites": [["Y", "4c", 0, 0.1212, 0.25], ["Y", "8e", 0.2975, 0, 0], ["Pd", "4c", 0, 0.5199, 0.25], ["Pd", "8f", 0, 0.1865, 0.548], ["Pd", "8g", 0.2221, 0.7806, 0.25]], "relaxed_in": "r²SCAN", "starting_structure": "a calculated one from the Open Quantum Materials Database"}, "ground_state": {"method": "r²SCAN", "program": "our DFT code", "energy_above_hull_meV_per_atom": 0, "magnetic_order": "none"}, "notes_on_the_results": {"notes": ["Within 1.5 eV of the Fermi level the density of states, per eV and atom and averaged over about 0.1 eV, is highest (0.95) at +1.35 eV. Within 1.5 eV of the Fermi level it is lowest (0.33) at −0.85 eV."]}, "run_times": {"this_property": ["Our DFT code, r²SCAN single point with density of states (16 atoms, 196 k-points, 1,008-point k-mesh for the density of states): 48 s on 16 vCPUs (AMD EPYC)."]}}